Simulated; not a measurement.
{"formula": "Au5AlBi", "space_group": "P4/mmm", "property": "electric field gradients and quadrupole couplings", "method": {"name": "r²SCAN", "program": "dft", "known_error": "These runs use's own PAW data, which differ from the ground state's."}, "notes": ["Spin–orbit coupling is left out, which can move the gradients at and beside Au and Bi. In our tests it moved some heavy elements' by next to nothing, and Bi's in Bi₂Se₃ by over half."], "caution": "Some of these results are doubtful; see the notes after them.", "structure": {"cell": {"a": 4.061, "c": 8.505}, "sites": [["Au", "1a", 0, 0, 0], ["Au", "4i", 0, 0.5, 0.2345], ["Al", "1c", 0.5, 0.5, 0], ["Bi", "1b", 0, 0, 0.5]], "relaxed_in": "r²SCAN", "starting_structure": "a calculated one from the Alexandria database"}, "values": {"sites": {"Au1": {"Vzz_1e21_V_per_m2": -8.22, "asymmetry": 0.0, "isotope": "197Au", "quadrupole_coupling_size_MHz": 109, "highest_NQR_line_MHz": 54.4}, "Au2": {"Vzz_1e21_V_per_m2": 8.07, "asymmetry": 0.66, "isotope": "197Au", "quadrupole_coupling_size_MHz": 107, "highest_NQR_line_MHz": 57.1}, "Al": {"Vzz_1e21_V_per_m2": 0.02}, "Bi": {"Vzz_1e21_V_per_m2": 19.0, "asymmetry": 0.0, "Vzz_axis": "along c", "isotope": "209Bi", "quadrupole_coupling_size_MHz": 194, "highest_NQR_line_MHz": 32.4}}}, "ground_state": {"method": "r²SCAN", "program": "dft", "energy_above_hull_meV_per_atom": 101, "magnetic_order": "none"}, "notes_on_the_results": {"notes": ["The gradients are for atoms at rest. Vzz is the tensor's principal value of largest size. A coupling is the size of eQVzz/h, for the isotope's tabulated quadrupole moment Q (Stone, IAEA, INDC(NDS)-0833, 2021, and for Bi arXiv:2503.19488). A site's number counts its element's sites in the structure's order.", "By Löwdin's projections in the DFT code, Bi's p orbital along the axis of Vzz holds 1.09 electrons, and the two across it 1.13 each on average. These counts move charge from anions to cations, so they compare only between sites with like neighbours, and to about 0.03 electron. In our tests an imbalance of under 0.2 electron followed the gradient poorly.", "The gradient at Au1 and Au2 is less sure than the known error says. Those of linear gold(I) were 11 to 38% too small, and those of square-planar gold(III) up to 1.9 mm/s off, most of all where the measured one is near zero.", "At Au1, Au2 and Al, a coarser mesh of k-points may change the gradient by up to a quarter, or by 0.04 × 10²¹ V/m² where it is small.", "At Al the asymmetry comes out as 0.00, and 27Al's coupling and highest NQR line as 0.066 and 0.02 MHz. Only Vzz is given as a value, and it shows only that the gradient is near zero, since in a metal so small a one may be mostly the k-mesh's noise."]}, "run_times": {"this_property": ["r²SCAN single point with electric field gradients (7 atoms, 2,744 k-points): 39 s on 4 vCPUs (Intel Xeon).", "r²SCAN single point with electric field gradients on a coarser k-mesh as a check (7 atoms, 1,280 k-points): 39 s on 4 vCPUs (Intel Xeon).", "r²SCAN single point (7 atoms, 576 k-points): 43 s on 4 vCPUs (Intel Xeon).", "Together these used 8.1 vCPU-minutes."]}}